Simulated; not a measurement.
{"formula": "CaIn2As", "space_group": "Amm2", "property": "electric field gradients and quadrupole couplings", "method": {"name": "r²SCAN+rVV10", "program": "dft", "known_error": "In our tests on 74 crystals, 83 quadrupole couplings of various elements lay typically 10% from the measured ones, and within 25% four times in five, though small ones can be far off."}, "notes": ["The gradients are for atoms at rest. Vzz is the tensor's principal value of largest size. A coupling is the size of eQVzz/h, for the isotope's tabulated quadrupole moment Q (Stone, IAEA, INDC(NDS)-0833, 2021). A site's number counts its element's sites in the structure's order.", "Spin–orbit coupling is left out, which can move the gradients at and beside In. In our tests it moved some heavy elements' by next to nothing, and Bi's in Bi₂Se₃ by over half.", "At Ca, In1 and In2, a coarser mesh of k-points may change the gradient by up to a quarter, or by 0.04 × 10²¹ V/m² where it is small."], "values": {"sites": {"Ca": {"Vzz_1e21_V_per_m2": 3.48, "asymmetry": 0.0, "isotope": "43Ca", "quadrupole_coupling_size_MHz": 3.43, "highest_NQR_line_MHz": 0.735}, "In1": {"Vzz_1e21_V_per_m2": 2.96, "asymmetry": 0.45, "isotope": "115In", "quadrupole_coupling_size_MHz": 55.2, "highest_NQR_line_MHz": 9.04}, "In2": {"Vzz_1e21_V_per_m2": -1.81, "asymmetry": 0.67, "isotope": "115In", "quadrupole_coupling_size_MHz": 33.8, "highest_NQR_line_MHz": 5.42}, "As": {"Vzz_1e21_V_per_m2": 16.1, "asymmetry": 0.68, "Vzz_axis": "along c (towards a neighbouring In)", "isotope": "75As", "quadrupole_coupling_size_MHz": 121, "highest_NQR_line_MHz": 65.1}}}, "structure": {"cell": {"a": 3.936, "b": 4.387, "c": 11.919}, "sites": [["Ca", "2a", 0, 0, 0], ["In", "2a", 0, 0, 0.2772], ["In", "2b", 0.5, 0, 0.6918], ["As", "2b", 0.5, 0, 0.457]], "relaxed_in": "r²SCAN+rVV10", "starting_structure": "a calculated one from the Alexandria database"}, "ground_state": {"method": "r²SCAN+rVV10", "program": "dft", "energy_above_hull_meV_per_atom": 113, "magnetic_order": "none"}, "notes_on_the_results": {"notes": ["By Löwdin's projections, As's p orbital along the axis of Vzz holds 1.12 electrons, and the two across it 1.39 each on average. These counts move charge from anions to cations, so they compare only between sites with like neighbours, and to about 0.03 electron. In our tests such counts followed large changes of a gradient, but not always those of about 10%."]}, "run_times": {"this_property": ["r²SCAN+rVV10 single point with electric field gradients, 2 runs (4 atoms): 44 s (3,822 k-points) and 59 s (10,164 k-points) on 16 vCPUs (Intel Xeon).", "r²SCAN+rVV10 single point (4 atoms, 2,080 k-points): 21 s on 16 vCPUs (Intel Xeon).", "Together these used 33 vCPU-minutes."]}}